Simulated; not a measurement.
{"formula": "BaLa2ZnO5", "space_group": "I4/mcm", "property": "the electronic and static permittivities, Born charges and optical vibrations at Γ", "method": {"name": "the dielectric response, starting from the crystal as relaxed in revPBE", "program": "our DFT code", "run_in": "revPBE", "as_run": ["Our DFT code calculated the response to a field and the vibrations at Γ by perturbation theory in revPBE, for the relaxed crystal. The k-mesh may be coarse for the vibrations. It wasn't refined further, since a small error in their forces would change the static permittivity by under 4%."], "by_quantity": ["birefringence: revPBE, of the electrons alone, at long wavelengths; in size", "refractive index: revPBE, of the electrons alone, at long wavelengths"], "in_general": "Perturbation theory gives the electronic permittivity and, except in most magnets, the Born charges. Where it can't take the ground state's functional, another stands in. Harmonic vibrations give the ions' part. Against measurements, r²SCAN's electronic permittivity was typically 5% off (HSE06's 2%), at worst 31% high or 66% low, and the top frequency 3%. Across 120 crystals, r²SCAN's static permittivity was typically 4% off below 20, and 21% above. Our DFT code gives the electrons' response and force constants. A repeat uses VASP. Our own scripts take slopes where runs give only forces or Berry phases, impose symmetry and sum rules, find the modes, and apply Gonze and Lee's formulas."}, "notes": ["Our DFT code calculated the response to a field and the vibrations at Γ by perturbation theory in revPBE, for the relaxed crystal. The k-mesh may be coarse for the vibrations. It wasn't refined further, since a small error in their forces would change the static permittivity by under 4%."], "values": {"electronic_permittivity": 4.76, "static_permittivity": 50.5, "refractive_index": 2.181, "birefringence": 0.024, "lowest_optical_vibration_at_Γ_in_cm⁻¹": 53, "highest_vibration_at_Γ_without_the_longitudinal_shift_in_cm⁻¹": 582, "highest_vibration_at_Γ_with_the_longitudinal_shift_in_cm⁻¹": 585}, "structure": {"cell": {"a": 6.992, "c": 11.794}, "sites": [["Ba", "4a", 0, 0, 0.25], ["La", "8h", 0.1776, 0.6776, 0], ["Zn", "4b", 0, 0.5, 0.25], ["O", "4c", 0, 0, 0], ["O", "16l", 0.1457, 0.6457, 0.367]], "relaxed_in": "revPBE", "starting_structure": "a measured one from the Crystallography Open Database"}, "notes_on_the_results": {"notes": ["Electronic permittivity ε∞, with the ions held: 4.79 in the plane of a and b and 4.69 along c, with a mean of 4.76. Well below the gap and above the vibrations, the mean gives a refractive index of 2.181, and the birefringence is 0.024, with the lower index for a field along c.", "Born charges in e, as means over directions: Ba +2.74 (principal values +2.56, +2.56 and +3.10), La +4.12 (principal values +3.59, +4.19 and +4.59), Zn +2.04 (principal values +1.72, +1.72 and +2.68), O1 −2.74 (principal values −3.13, −3.13 and −1.96), O2 −2.57 (principal values −3.25, −2.24 and −2.23).", "Static permittivity, with the ions free and the cell held: 57.2 in the plane of a and b and 37.3 along c, with a mean of 50.5. Of the 45.8 that the ions add to the mean, 22.8 comes from the vibration at 104 cm⁻¹ (kinetic energy 43% La, 40% O and 18% Zn), 6.36 from that at 82 cm⁻¹ (68% Ba and 19% O) and 4.18 from that at 80 cm⁻¹ (71% Ba and 20% La). The polar vibrations' mean frequency, weighted by what each adds and taken over inverse squares, is 105 cm⁻¹.", "Optical vibrations at Γ, without the longitudinal shift, run from 53 to 582 cm⁻¹, and number 51. The lowest one's kinetic energy is 78% Ba and 19% La, and the highest one's 100% O. With the field that a long polar wave brings, the highest frequency in any direction is 585 cm⁻¹, and that vibration's kinetic energy is 88% O."]}, "run_times": {"this_calculation": ["Our DFT code, revPBE DFPT Γ-point phonons, permittivity and Born charges with their ground state (18 atoms, 32 k-points, 32-point k-mesh for the density and further k-points of its own for the field's response): 29 s on 16 vCPUs (AMD EPYC)."]}}